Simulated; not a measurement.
{"property": "binding energies and charge levels of a defect pair", "host": "bulk 2H-WS₂", "formula": "WS2", "space_group": "P6_3/mmc", "defect": "a vacancy of S next to an interstitial H", "symbol": "v_S–H_i", "method": "The defects' values and the gaps are calculated by DFT, and not measured. The main ones are the hybrid HSE06's, with r²SCAN's beside them where those were obtained. The program is the DFT code, a plane-wave PAW code, at 420 eV, with one mean-value k-point in each supercell. In every functional the cell is held at the measured lattice, and the host's sites and the distances between them are r²SCAN's. At each charge r²SCAN relaxed many starts in the small cell (sites, bonds made or broken, spins and random moves), and the best of those in the main cell. HSE06 then relaxed the best few at the charges that might be stable, with further starts where a carrier might settle on one atom. Charged cells have Kumagai and Oba's correction (Phys. Rev. B 89, 195205), by our own code, with the static permittivity. Band edges are the perfect crystal's in the same functional, a hybrid's from a coarse mesh plus r²SCAN's change to a fine one, and they aren't shifted to the measured gap. As a check of the size, r²SCAN's lowest structures were relaxed again in the large cell. There is no spin–orbit coupling, dispersion term or vibrational energy. Each run's spin is collinear and fixed. Open shells with no net spin were tried only on dangling bonds in a covalent crystal, or where some moments had turned over by themselves. Holes on separate anions were mostly tried only with parallel spins, so their net spin is undecided.", "known_error": "Against 60 measured levels of pairs, most of them in Si and none a deep one in an oxide, this method's HSE06 missed by 0.09 eV on average and by at most 0.42, so close levels or spins may be in the wrong order, and 14 of the 60 came out metastable or at or beyond a band's edge. Against 18 measured binding energies HSE06 missed by 0.21 eV on average and by at most 0.74, nearly always binding too strongly. Other functionals' values weren't checked against measurements. Levels in wide-gap oxides and nitrides are probably less sure, since they move with the share of exact exchange. The large cell moved about 95% of r²SCAN's levels and bindings by 0.09 eV or less, though it tends to move a layered host's further. Searching 61 defects again, with three times the random moves, found a lower state in HSE06 for 5 of them, by 0.2 to 0.5 eV, and at 7 of 183 stable charges.", "definitions": "The two parts are nearest neighbours of their kinds of site, and an interstitial lies beside its partner or on an atom beside it. A binding energy is the separate parts' energy less the pair's, so it's positive where they attract. At a fixed charge the parts share it in the cheapest way that their counted states allow, which may leave a hole (h⁺) or an electron (e⁻) to the crystal. At a given Fermi level each has its own stable charge, and electrons come and go at that level. A neutral defect is the lowest of its neutral state and its charged ones with their carriers given to the crystal, at the band's edge or self-trapped. Each charge has the lowest sites, shape and spin that were found for it, so a level may join states on unlike sites. Levels are thermodynamic. Stable charges, structures and unlabelled values are HSE06's. A level at or just beyond an edge is of a localised state, and may lie inside the real gap, above all where HSE06's is too narrow. Another functional's values are for the same charges, from its own valence band, and may lie outside its own gap. They're left out where no such state was obtained in it, or its lowest isn't counted. A state isn't counted if a carrier has over 30% of its weight spread on the far half of the atoms, so shallow, hydrogen-like levels are missing, and such a donor or acceptor shows as charged across the gap. Nor is one in which the host breaks down at an extreme charge, by joining its anions with more holes than the parts bring or by further atoms leaving their sites, though most that have a milder charge's shape do count, as do most pairs with v_O at +2. Such states weren't searched in full. A state's energy is its cell's less the perfect cell's, with its electrons exchanged at the valence band's top and no reservoir for its atoms. Its nearest atoms are in Å from its middle. An atom's moment is the spin in its share of the cell, which can be a neighbour's dangling bond's. A small v is a vacancy.", "notes_with_values_in_HSE06_unless_they_name_another_method": ["Some of these results are doubtful; see the notes after them."], "band_gap_eV": {"HSE06": 1.51, "r2SCAN": 1.09}, "binding_energies": {"at_fixed_charge": [{"reaction": "v_S(0) + H_i(+1) → v_S–H_i(+1)", "binding_eV": {"HSE06": 1.41, "r2SCAN": 1.37, "r2SCAN_in_the_large_cell": 1.36}}, {"reaction": "v_S(0) + H_i(0) → v_S–H_i(0)", "binding_eV": {"HSE06": 2.16, "r2SCAN": 2.06, "r2SCAN_in_the_large_cell": 2.05}}, {"reaction": "v_S(-1) + H_i(0) → v_S–H_i(-1)", "binding_eV": {"HSE06": 2.32, "r2SCAN": 2.22, "r2SCAN_in_the_large_cell": 2.2}}], "by_fermi_level_in_HSE06": [{"fermi_level": "the valence band's top", "reaction": "v_S(0) + H_i(+1) → v_S–H_i(+1)", "binding_eV": {"HSE06": 1.41}}, {"fermi_level": "mid-gap", "reaction": "v_S(0) + H_i(+1) + e⁻ → v_S–H_i(0)", "binding_eV": {"HSE06": 1.9}}, {"fermi_level": "the conduction band's bottom", "reaction": "v_S(-1) + H_i(-1) → v_S–H_i(-1) + e⁻", "binding_eV": {"HSE06": 1.99}}], "between_neutral_defects_in_HSE06": {"binding_eV": {"HSE06": 2.16}, "with_their_carriers_in_the_crystal": []}}, "stable_charges_in_HSE06": [1, 0, -1], "charge_transition_levels": [{"transition": "(+1/0)", "above_valence_band_eV": {"HSE06": 0.26, "r2SCAN": 0.12, "r2SCAN_in_the_large_cell": 0.14}, "below_conduction_band_in_HSE06_eV": 1.24}, {"transition": "(0/-1)", "above_valence_band_eV": {"HSE06": 0.93, "r2SCAN": 0.73, "r2SCAN_in_the_large_cell": 0.72}, "below_conduction_band_in_HSE06_eV": 0.57}], "parts_alone": {"v_S": {"stable_charges_in_HSE06": [0, -1], "charge_transition_levels": [{"transition": "(0/-1)", "above_valence_band_eV": {"HSE06": 1.09, "r2SCAN": 0.89, "r2SCAN_in_the_large_cell": 0.86}, "below_conduction_band_in_HSE06_eV": 0.42}]}, "H_i": {"stable_charges_in_HSE06": [1, 0, -1], "charge_transition_levels": [{"transition": "(+1/0)", "above_valence_band_eV": {"HSE06": 1.02, "r2SCAN": 0.81, "r2SCAN_in_the_large_cell": 0.83}, "below_conduction_band_in_HSE06_eV": 0.49}, {"transition": "(0/-1)", "above_valence_band_eV": {"HSE06": 1.18, "r2SCAN": 0.89, "r2SCAN_in_the_large_cell": 0.88}, "below_conduction_band_in_HSE06_eV": 0.33}]}}, "states": [{"method": "HSE06", "charge": 1, "stable_for_fermi_levels_eV": [0.0, 0.26], "net_spin_μB": 0, "structure": "One H lies between the sites, with 3 W at 2.04 to 2.05 Å. A 3-fold site of S is empty, 0.60 Å from the H.", "energy_eV": {"HSE06": 889.215}, "of_which_Kumagai_Oba_correction_eV": 0.055, "nearest_atoms": ["H 0.00 0.00 -0.30", "W 0.00 1.78 -1.30", "W -1.54 -0.89 -1.30", "W 1.55 -0.89 -1.30", "S 0.00 0.00 -2.88", "S -3.09 0.00 0.28", "S -1.54 -2.68 0.28", "S -1.54 2.68 0.28", "S 1.55 2.68 0.28", "S 1.55 -2.68 0.28", "S 3.10 0.00 0.28"]}, {"method": "HSE06", "charge": 0, "stable_for_fermi_levels_eV": [0.26, 0.93], "net_spin_μB": 1, "structure": "One H lies between the sites, with 2 W at 1.91 Å. A 3-fold site of S is empty, 0.66 Å from the H. Its largest moments, in μB, are 0.62 on W.", "energy_eV": {"HSE06": 889.48}, "of_which_Kumagai_Oba_correction_eV": 0, "nearest_atoms": ["H 0.00 -0.19 -0.27", "W -1.50 -0.73 -1.32", "W 1.50 -0.73 -1.32", "W 0.00 2.05 -1.40", "S 0.00 0.21 -2.90", "S -1.54 -2.52 0.26", "S 1.54 -2.52 0.26", "S -3.07 0.19 0.25", "S 3.07 0.19 0.25", "S -1.53 2.89 0.23", "S 1.54 2.89 0.23"], "next_state_found": {"method": "HSE06", "higher_by_eV": {"HSE06": 0.03}, "net_spin_μB": 1, "structure": "One H lies between the sites, with 3 W at 2.01 to 2.05 Å. A 3-fold site of S is empty, 0.64 Å from the H. Its largest moments, in μB, are 0.36 on W, 0.35 on W and 0.11 on H."}}, {"method": "HSE06", "charge": -1, "stable_for_fermi_levels_eV": [0.93, 1.51], "net_spin_μB": 2, "structure": "One H lies between the sites, with 3 W at 2.03 Å. A 3-fold site of S is empty, 0.68 Å from the H. Its largest moments, in μB, are 0.50 on W, 0.50 on W, 0.50 on W and 0.23 on H.", "energy_eV": {"HSE06": 890.413}, "of_which_Kumagai_Oba_correction_eV": 0.235, "nearest_atoms": ["H 0.00 0.00 0.34", "W 1.56 -0.90 1.28", "W 0.00 1.80 1.28", "W -1.56 -0.90 1.29", "S 0.00 0.00 2.86", "S -3.09 0.00 -0.32", "S -1.55 -2.67 -0.32", "S -1.54 2.68 -0.32", "S 1.54 2.68 -0.32", "S 3.09 0.00 -0.32", "S 1.55 -2.68 -0.32"], "next_state_found": {"method": "HSE06", "higher_by_eV": {"HSE06": 0.06}, "net_spin_μB": 0, "structure": "One H lies between the sites, with 1 W at 1.79 Å. A 3-fold site of S is empty, 0.73 Å from the H."}}, {"method": "HSE06", "charge": -2, "stable_for_fermi_levels_eV": null, "net_spin_μB": 1, "structure": "One H lies between the sites, with 2 W at 1.83 to 1.96 Å. A 3-fold site of S is empty, 0.76 Å from the H. Its largest moments, in μB, are 0.47 on W, 0.23 on W, 0.14 on W and 0.11 on H.", "energy_eV": {"HSE06": 892.238}, "of_which_Kumagai_Oba_correction_eV": 0.74}], "search": {"charges_tried": [-3, -2, -1, 0, 1, 2, 3], "r2SCAN_relaxations_in_the_small_cell": 328, "r2SCAN_relaxations_in_the_main_cell": 24, "HSE06_relaxations": 12}, "host_crystal": {"lattice": "measured (Schutte et al., Journal of Solid State Chemistry, 1987, doi:10.1016/0022-4596(87)90057-0), with the atoms relaxed in r²SCAN", "primitive_cell_Å": ["3.1530 0.0000 0.0000", "-1.5765 2.7306 0.0000", "0.0000 0.0000 12.3230"], "atoms_Å": ["W 0.0000 1.8204 3.0808", "W 1.5765 0.9102 9.2423", "S 0.0000 1.8204 7.6779", "S 1.5765 0.9102 4.6451", "S 1.5765 0.9102 1.5164", "S 0.0000 1.8204 10.8066"], "static_permittivity_in_r2SCAN_xx_yy_zz": [13.4, 13.4, 5.8], "supercells": {"small": {"atoms": 72, "nearest_image_Å": 10.9}, "main": {"atoms": 120, "nearest_image_Å": 12.6, "matrix": [[0, -4, 0], [1, 0, 1], [-5, -3, 0]], "k_point": [0.23, 0.27, 0.25]}, "large": {"atoms": 240, "nearest_image_Å": 17.6}}}, "notes_on_the_results": {"notes_with_values_in_HSE06_unless_they_name_another_method": ["v_S–H_i(-1) has another spin within 0.1 eV, so its spin is undecided."]}, "run_times": ["search of many r²SCAN relaxations, four at a time, in the small cell, 12 runs (71 to 73 atoms): 625 to 2,353 s each on 16 vCPUs (AMD EPYC).", "r²SCAN relaxation, in the main cell, 25 runs: 47 to 365 s each on 8 vCPUs (AMD EPYC).", "HSE06 band edges, in the primitive cell (6 atoms): 13 s on 32 vCPUs (AMD EPYC).", "r²SCAN band edges, in the primitive cell, 2 runs (6 atoms): 6 to 11 s each on 32 vCPUs (AMD EPYC).", "HSE06 relaxation, in the main cell, 13 runs: 6 to 33 s each on one H100.", "r²SCAN relaxation, in the large cell, 4 runs: 4 to 9 s each on one H100."]}